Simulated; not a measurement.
{"formula": "Cd4OS3", "space_group": "Pmn2_1", "property": "point defect", "of": {"defect": "interstitial H"}, "method": {"name": "HSE06 supercell at one k-point, with the atoms held where r²SCAN left them after a search in PBEsol, and corrected for its size", "program": "VASP 6.6.1, with our DFT code for the band gap and the permittivities, and pydefect 0.10.1 for the correction", "known_error": "Hydrogen's levels were 0.09 eV from measured ones on average in eight semiconductors."}, "notes": ["Charges from +1 to −1 were calculated, in a supercell of 48 atoms whose images lie 9.5 Å apart. There, at one mean-value k-point, away from Γ, VASP relaxed eleven defect structures with PBEsol, and then, with r²SCAN, the best at each charge that the defect held. A relaxation stops, often at its first step in the second functional, once it is predicted to gain under 4 meV more in the first or 8 meV in the second, and that gain is counted. One that runs out of steps may have up to 50 meV left. The size correction (after Kumagai and Oba) uses a static permittivity of 9.5 to 10.3 by axis.", "Only its likeliest places were calculated, so a lower one may have been missed. Only the nearest neighbours are listed, so longer bonds may be left out.", "A shallow level's depth isn't the hybrid's own, since the model takes its mass and permittivity from the study in r²SCAN.", "The remaining notes are on the crystal's structure and ground state.", "The gap of an oxide of Zn, Cd, In or tetravalent Sn in r²SCAN is often half the real one."], "caution": "Some of these results are doubtful; see the notes after them.", "structure": {"cell": {"a": 8.03, "b": 6.96, "c": 6.507}, "sites": [["Cd", "2a", 0, 0.1262, 0], ["Cd", "2a", 0, 0.8214, 0.4485], ["Cd", "4b", 0.2285, 0.6793, 0.0023], ["O", "2a", 0, 0.8263, 0.1096], ["S", "2a", 0, 0.1543, 0.6091], ["S", "4b", 0.2465, 0.3294, 0.1117]], "relaxed_in": "r²SCAN", "starting_structure": "a calculated one from the Alexandria database"}, "values": {"host_band_gap_eV": 1.77, "stable_charges": [1, 0], "transition_levels": [{"charges": "+1/0", "above_valence_band_eV": 1.75, "below_conduction_band_eV": 0.02, "kind": "shallow donor"}]}, "ground_state": {"method": "r²SCAN", "program": "our DFT code", "energy_above_hull_meV_per_atom": 37, "magnetic_order": "none"}, "notes_on_the_results": {"notes": ["VASP then ran HSE06 on two of the defect's structures and on the perfect cell, with the atoms held. Those are the states that were stable in r²SCAN or might become so, and the hybrid hasn't tested any other charge. The valence-band top is the perfect cell's highest level, moved by r²SCAN's step from its k-point to the true top, and the gap of 1.8 eV is HSE06's by our DFT code.", "As the Fermi level rises through the gap, the defect's charge goes from +1 to 0. (+1/0) is shallow: no deeper state of its electron was found, and a hydrogen-like model with a calculated band mass of 0.15 free-electron masses binds it by roughly 0.022 eV. No negative state was found to be stable in the gap.", "Counting from the valence-band top, the study from r²SCAN's energies, in the same gap, has (+1/0) shallow, about 0.022 eV from the conduction-band bottom by a hydrogen-like model.", "At a charge of +1, it has 1 O at 0.97 Å, and one Cd atom has moved 1.0 Å away from it.", "In HSE06 some of the charge is in a band at a charge of 0, so that state is left out.", "These further numbers aren't settled. A state at a charge of 0 isn't counted, since some of the charge is in a band. If it is counted, then by HSE06's own states, at +1 and 0, (+1/0) lies 1.01 eV inside the conduction band. The energy of so spread an electron depends on the cell. At its one k-point, the perfect crystal's lowest empty level lies 1.30 eV above the conduction-band bottom, and the electron gains up to 0.12 eV by exchange with itself."]}, "run_times": {"this_property": ["Our DFT code, r²SCAN single point (16 atoms, 36 k-points): 18 s on 4 vCPUs (AMD EPYC).", "Our DFT code, HSE06 single point (16 atoms, 54 k-points): 3.5 min on 16 vCPUs (AMD EPYC).", "Our DFT code, r²SCAN single point with band energies (16 atoms, 54 k-points, bands at 4 k-points): 21 s on 4 vCPUs (AMD EPYC).", "Our DFT code, r²SCAN DFPT Γ-point phonons, permittivity and Born charges with their ground state (16 atoms, 72 k-points, 336-point k-mesh for the density and further k-points of its own for the field's response): 6.7 min on 16 vCPUs (AMD EPYC).", "pydefect, finite-size charge corrections, 13 runs: 1 to 3 s each on 4 vCPUs, summing to 26 s.", "Its runs, timed or not, include those on the perfect crystal, and the semilocal search for the defect's structures."]}}